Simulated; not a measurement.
{"formula": "CuAgZn2", "space_group": "P4/mmm", "property": "Bader charges", "method": {"name": "r²SCAN, with Bader's analysis of the density", "program": "our DFT code", "known_error": "In our tests on over 100 crystals, our DFT code's and VASP's mean charges of an element differed by 0.01 e in the median, and by about 0.3 e at most, in perchlorates, where our DFT code's match a calculation with all the electrons."}, "notes": ["A Bader charge is not an oxidation state: in a salt it's usually smaller, and in an alloy it also counts how the atoms share the space.", "Our own script averages the atoms' charges, and gives any maximum of the density on a bond between two like atoms of a non-metal or metalloid to those atoms.", "Electrons between the atoms, as in an electride, count as an atom's unless the density has a maximum there."], "values": {"mean_charges_e": {"Cu": -0.21, "Ag": -0.25, "Zn": 0.23}, "mean_basin_volumes_Å3": {"Cu": 13.0, "Ag": 17.4, "Zn": 12.7}}, "structure": {"cell": {"a": 2.937, "c": 6.476}, "sites": [["Cu", "1a", 0, 0, 0], ["Ag", "1b", 0, 0, 0.5], ["Zn", "2h", 0.5, 0.5, 0.2215]], "relaxed_in": "r²SCAN", "starting_structure": "a calculated one from the Alexandria database"}, "ground_state": {"method": "r²SCAN", "program": "our DFT code", "energy_above_hull_meV_per_atom": 24, "magnetic_order": "none"}, "run_times": {"this_property": ["Our DFT code, r²SCAN single point with Bader charges (4 atoms, 3,584 k-points): 21 s on 4 vCPUs (AMD EPYC)."]}}